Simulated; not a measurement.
{"title": "The resistivity that dilute F adds to Ni2Si", "method": "Plane-wave PAW DFT in our DFT code, at 570 eV with a Fermi–Dirac smearing of 0.1 eV. In a small cell of 72 sites, r²SCAN relaxed each defect from one or more shaken starts with no symmetry, and the lowest end was searched for lower electronic and magnetic states in each functional but LAK, which is run without spin, and only where r²SCAN finds no moment. A moment that gains under 0.01 eV is dropped. That form, and up to two within 0.2 eV of it, were then relaxed with their symmetry held in a large cell of 192 sites at the crystal's own lattice, which chose between them. The resistivity is that of a lone defect in the infinite metal, to all orders in the large cell's self-consistent potential (on 3×3×3 k-points), and is averaged over its equivalent sites and orientations. One at.% is one defect for each 100 of the crystal's atoms. PBEsol, RPBE and LAK take the same structure, scaled to their own volume of the crystal. It's the cold, dilute limit, with no phonons, clusters or Kondo effect, and with no spin–orbit coupling unless that is named.", "our tests": "In our r²SCAN tests on about ten symmetric defects in six good metals, a denser mesh or a smearing of 0.04 eV changed the resistivity by at most 2%, and a cell of half the size by at most 4% (or 5% for one very weak scatterer). On 28 impurities' places, about twice as many fresh starts of the same kinds found nothing lower by more than about 0.01 eV, but other kinds of start often did. The functionals' spread is no bound on the error. Every guest between the sites also had a separate search, which began with it in a host atom's place. That found a lower form for about one in twelve, all in compounds, and their records give that form or tell of it. About half of all the guests between the sites also had a wider search in VASP, which led to a form lower than ours for about 4% of them, so some of the rest probably have one too. Where H, B, C, N, O, F, P, S, Cl or Ar stands for a host atom, it was also searched from farther off that site. That found a lower form or pair at about one site in five, as their records say. Other guests had that search only in a few roomy hosts. About 600 of the searched sites also had a wider search in VASP, which led to a still lower form or pair at about 4% of them, so some of the rest probably have one too.", "lab check": "This method passed its lab check on elemental metals. The main method differed from the measured residual resistivities of 67 solutes and vacancies, in 12 elemental metals, by 30% on average, where our limit for passing is 35%. The 6 vacancies were off by a factor of 1.6 on average (5 too high), and the 12 solutes in cobalt by a factor of 1.6 on average (11 too low). The worst was a magnetic solute, too low by a factor of 4.9 in r²SCAN, but within a quarter in three other functionals. The main method differed from 6 less certain values, among them Ru's only two, by a factor of 2.3 on average. We found no measurement for Rh, Ir or a compound.", "host": {"formula": "Ni2Si", "structure": "δ phase", "space group": "Pnma (62)", "a, b and c in r²SCAN, Å": [4.929, 3.699, 7.012]}, "defects": [{"defect": "F between the sites", "the added resistivity in the dilute limit, in µΩ·cm per at.%, as a mean over directions": {"r²SCAN": 23.7, "PBEsol": 23.3, "RPBE": 23.5, "LAK": 24.6}, "the methods' range, as % of their mean": 5, "that resistivity along each axis, in r²SCAN": {"a": 22.5, "b": 21.7, "c": 26.9}, "that resistivity from the small cell, in r²SCAN": {"relaxed": 22.8}, "the relaxed defect, in r²SCAN": {"nearest atoms' distances from it, Å (and those of their sites in the perfect crystal)": ["1 Si at 1.72 (1.30)", "1 Ni at 2.06 (1.70)", "1 Ni at 2.13 (1.82)", "1 Ni at 2.14 (1.76)"], "largest move of a host atom, Å": 0.45, "swelling of the crystal at a fixed number of sites, Å³, from the stress": 14.2, "Bader charge, e": -0.94, "host atoms' median Bader charges, e": {"Si": 0.57}}, "search": {"starts": 11, "of which ended in this form": 1, "next lowest ends, in r²SCAN": [{"eV higher, in the large cell": 0.21, "nearest atoms": {"Si": 1, "Ni": 3}, "shortest distance, Å": 1.7}, {"eV higher, in the small cell": 0.31, "nearest atoms": {"Si": 1, "Ni": 2}, "shortest distance, Å": 1.69}, {"eV higher, in the small cell": 0.36, "nearest atoms": {"Si": 1, "Ni": 1}, "shortest distance, Å": 1.67}]}}, {"defect": "F on the Si site", "the added resistivity in the dilute limit, in µΩ·cm per at.%, as a mean over directions": {"r²SCAN": 28.0, "PBEsol": 28.3, "RPBE": 28.8, "LAK": 27.9}, "the methods' range, as % of their mean": 3, "that resistivity along each axis, in r²SCAN": {"a": 27.0, "b": 25.3, "c": 31.8}, "that resistivity from the small cell, in r²SCAN": {"relaxed": 27.7, "with the host's atoms left on their sites": 30.1}, "the relaxed defect, in r²SCAN": {"nearest atoms' distances from it, Å (and those of their sites in the perfect crystal)": ["1 Ni at 2.15 (2.14)", "1 Ni at 2.16 (2.14)", "1 Ni at 2.20 (2.08)", "1 Ni at 2.31 (2.19)", "1 Ni at 2.39 (2.29)", "1 Ni at 2.60 (2.63)", "1 Ni at 2.63 (2.58)"], "largest move of a host atom, Å": 0.12, "distance from the site's middle, Å": 0.37, "swelling of the crystal at a fixed number of sites, Å³, from the stress": 0.5, "Bader charge, e": -0.75, "host atoms' median Bader charges, e": {"Si": 0.56}}, "search": {"starts": 7, "of which ended in this form": 7}}, {"defect": "F bound to a vacancy on the Ni site 4c (number 1)", "the added resistivity in the dilute limit, in µΩ·cm per at.%, as a mean over directions": {"r²SCAN": 20.9, "PBEsol": 20.7, "RPBE": 20.5, "LAK": 21.4}, "the methods' range, as % of their mean": 4, "that resistivity along each axis, in r²SCAN": {"a": 20.4, "b": 18.4, "c": 24.0}, "that resistivity from the small cell, in r²SCAN": {"relaxed": 20.5, "with the host's atoms left on their sites": 18.4}, "the relaxed defect, in r²SCAN": {"nearest atoms' distances from it, Å (and those of their sites in the perfect crystal)": ["1 Si at 1.71 (1.66)"], "largest move of a host atom, Å": 0.2, "distance from the site's middle, Å": 0.7, "swelling of the crystal at a fixed number of sites, Å³, from the stress": 4.6, "Bader charge, e": -0.92, "host atoms' median Bader charges, e": {"Si": 0.56}}, "search": {"starts": 7, "of which ended in this form": 7}}, {"defect": "F bound to a vacancy on the Ni site 4c (number 2)", "the added resistivity in the dilute limit, in µΩ·cm per at.%, as a mean over directions": {"r²SCAN": 24.6, "PBEsol": 24.3, "RPBE": 24.2, "LAK": 25.4}, "the methods' range, as % of their mean": 5, "that resistivity along each axis, in r²SCAN": {"a": 23.4, "b": 22.7, "c": 27.7}, "that resistivity from the small cell, in r²SCAN": {"relaxed": 23.9, "with the host's atoms left on their sites": 20.0}, "the relaxed defect, in r²SCAN": {"nearest atoms' distances from it, Å (and those of their sites in the perfect crystal)": ["1 Si at 1.69 (1.60)"], "largest move of a host atom, Å": 0.2, "distance from the site's middle, Å": 0.7, "swelling of the crystal at a fixed number of sites, Å³, from the stress": 4.3, "Bader charge, e": -0.93, "host atoms' median Bader charges, e": {"Si": 0.56}}, "search": {"starts": 6, "of which ended in this form": 4, "next lowest ends, in r²SCAN": [{"eV higher, in the small cell": 0.26, "nearest atoms": {"Si": 1}, "shortest distance, Å": 1.69}]}}], "where it sits": {"about": "Each place's energy over the lowest one's, in eV, with any host atom that it replaces returned to the crystal. Vibrations are left out, and this doesn't say how much dissolves. The energies depend on the host's chemical potentials, and are given at the two outer bounds, where one of its own point defects costs nothing. A compound that forms a second phase first can stop an eV or more short of either. A functional is left out if those defects lack it, or if in it they would form by themselves. A place that is lowest at both bounds is lowest at any composition, and otherwise these don't settle it.", "at the bound that is rich in Ni": {"between the sites": {"r²SCAN": 1.58, "PBEsol": 1.5, "RPBE": 1.48}, "on the Si site": {"r²SCAN": 0.0, "PBEsol": 0.0, "RPBE": 0.0}, "bound to a vacancy on the Ni site 4c (number 1)": {"r²SCAN": 1.01, "PBEsol": 0.89, "RPBE": 0.87}, "bound to a vacancy on the Ni site 4c (number 2)": {"r²SCAN": 0.84, "PBEsol": 0.7, "RPBE": 0.7}}, "at the bound that is rich in Si": {"between the sites": {"r²SCAN": 1.86, "PBEsol": 1.89, "RPBE": 1.8}, "on the Si site": {"r²SCAN": 2.52, "PBEsol": 2.57, "RPBE": 2.37}, "bound to a vacancy on the Ni site 4c (number 1)": {"r²SCAN": 0.17, "PBEsol": 0.2, "RPBE": 0.18}, "bound to a vacancy on the Ni site 4c (number 2)": {"r²SCAN": 0.0, "PBEsol": 0.0, "RPBE": 0.0}}, "halfway between those": {"between the sites": {"r²SCAN": 1.3, "PBEsol": 1.35, "RPBE": 1.29}, "on the Si site": {"r²SCAN": 0.84, "PBEsol": 0.94, "RPBE": 0.84}, "bound to a vacancy on the Ni site 4c (number 1)": {"r²SCAN": 0.17, "PBEsol": 0.2, "RPBE": 0.18}, "bound to a vacancy on the Ni site 4c (number 2)": {"r²SCAN": 0.0, "PBEsol": 0.0, "RPBE": 0.0}}}, "series": ["The resistivity of F between the sites in conductors for wiring", "The resistivity of foreign atoms between the sites of Ni2Si", "The resistivity of F in place of an atom in conductors for wiring", "The resistivity of foreign atoms on the Si site of Ni2Si", "The resistivity of foreign atoms on the Ni site 4c (number 1) of Ni2Si", "The resistivity of foreign atoms on the Ni site 4c (number 2) of Ni2Si"], "structures, in r²SCAN": {"crystal": {"primitive vectors, Å": [[0.0, -3.699, 0.0], [-4.9287, 0.0, 0.0], [0.0, 0.0, -7.0117]], "atoms, Å": ["Si -1.0332 -2.7742 -6.2098", "Si -3.8955 -0.9247 -0.8019", "Si -3.4975 -2.7742 -4.3077", "Si -1.4312 -0.9247 -2.7039", "Ni -0.2097 -2.7742 -1.4455", "Ni -4.719 -0.9247 -5.5661", "Ni -2.6741 -2.7742 -2.0603", "Ni -2.2546 -0.9247 -4.9514", "Ni -0.8422 -2.7742 -3.9257", "Ni -4.0865 -0.9247 -3.086", "Ni -3.3066 -2.7742 -6.5918", "Ni -1.6221 -0.9247 -0.4198"], "supercell, in primitive vectors": [[0, 0, 2], [2, 2, 1], [-2, 2, -1]]}, "F between the sites": {"place in the crystal, Å": [0.304, -0.142, -0.063], "nearest atoms, from there": ["F 0 0 0", "Si 1.082 -0.903 -0.986", "Ni -0.113 -0.927 1.834", "Ni -0.603 1.257 -1.609", "Ni 1.717 1.147 0.563", "Si -1.698 1.131 1.043", "Ni -2.204 -0.739 -0.371", "Ni -0.522 -2.573 -1.376", "Ni 1.34 -2.622 0.475", "Ni 1.945 1.047 -2.033", "Si -1.362 -2.584 0.84", "Si 0.808 2.862 -0.737", "Ni -0.095 2.801 1.456", "Si 1.162 1.06 2.778", "Ni 0.489 -0.777 -3.081", "Si -1.762 -0.757 -2.627", "Ni 3.162 -0.775 -0.318", "Ni 2.409 -0.798 2.141", "Ni -2.572 -0.791 2.145", "Ni -1.994 2.894 -0.347", "Ni -1.116 1.067 3.179", "Ni -3.051 1.08 -2.012", "Ni 1.954 -2.721 -2.086", "Ni -3.821 1.077 0.45", "Si 1.135 -2.635 2.795", "Si 3.855 1.096 0.859", "Ni 0.601 -0.777 4.084"]}, "F on the Si site": {"place in the crystal, Å": [-1.033, -2.774, -6.21], "nearest atoms, from there": ["F -0.077 0.315 0.186", "Ni -0.56 -1.827 -1.214", "Ni 0.117 -0.037 2.295", "Ni -0.562 1.85 -1.257", "Ni 1.268 -1.881 0.698", "Ni -2.381 -0.022 -0.373", "Ni 1.317 1.948 0.662", "Ni 0.842 0.016 -2.359", "Ni -1.249 -1.917 1.274", "Ni -1.272 1.948 1.299", "Ni 2.7 0.009 -0.367", "Si 2.406 -0.004 1.892", "Si 1.978 -1.802 -1.547", "Si -2.44 -0.006 1.912", "Si 2.043 1.829 -1.588", "Ni -1.648 0.001 -2.852", "Si 0.003 -3.667 -0.003", "Si -0.018 3.695 -0.004", "Si -2.835 1.838 -1.594", "Si -2.824 -1.851 -1.603", "Si -0.389 -1.84 -3.485", "Si -0.403 1.844 3.497", "Si -0.396 1.844 -3.511", "Si -0.411 -1.856 3.507", "Ni 1.862 1.837 3.127", "Ni 1.868 -1.849 3.141", "Ni -3.695 1.865 0.663"]}, "F bound to a vacancy on the Ni site 4c (number 1)": {"place in the crystal, Å": [-0.21, -2.774, -1.446], "nearest atoms, from there": ["F 0.435 -0.554 -0.004", "Si 1.279 1.843 0.664", "Si 1.221 -1.862 0.759", "Si -0.902 -0.008 2.331", "Ni -1.402 1.815 1.03", "Si -1.206 1.828 -1.252", "Ni -2.475 -0.005 -0.631", "Ni -0.655 -0.024 -2.481", "Ni -1.509 -1.867 1.044", "Ni 2.562 0.125 -0.628", "Si -1.321 -1.9 -1.309", "Ni 1.053 1.873 -1.63", "Ni 1.06 -1.935 -1.717", "Ni 2.009 0.026 1.959", "Si 1.627 0.005 -2.842", "Ni 0.431 1.793 2.843", "Ni 0.41 -1.8 2.893", "Ni -3.119 0 1.851", "Ni -0.022 -3.647 0.001", "Ni 0.005 3.663 0.005", "Ni 3.485 -1.831 1.005", "Si -3.661 1.849 0.631", "Ni 3.566 1.864 1.032", "Si -3.732 -1.851 0.642", "Si 3.654 -1.822 -1.276", "Si -3.282 -0.002 -2.864", "Si -0.82 3.675 2.244"]}, "F bound to a vacancy on the Ni site 4c (number 2)": {"place in the crystal, Å": [-0.842, -2.774, -3.926], "nearest atoms, from there": ["F -0.123 0 -0.685", "Si -0.552 -1.832 1.228", "Si -0.552 1.832 1.228", "Si -0.046 0 -2.377", "Si 2.375 0 -0.325", "Ni 0.593 0 2.354", "Ni -1.846 0 1.821", "Ni -1.469 -1.939 -0.976", "Ni -1.469 1.939 -0.976", "Ni 1.73 -1.875 0.82", "Ni 1.73 1.875 0.82", "Si -2.781 0 -0.398", "Ni 1.116 -2.018 -1.719", "Ni 1.116 2.018 -1.719", "Ni 2.384 0 -2.627", "Ni -2.4 0 -2.635", "Ni 3.079 0 1.893", "Ni 0.021 -3.686 0.01", "Ni 0.021 3.686 0.01", "Ni -3.269 -1.853 0.841", "Ni -3.269 1.853 0.841", "Ni -0.779 -1.844 -3.463", "Ni -0.779 1.844 -3.463", "Ni -0.76 -1.84 3.51", "Ni -0.76 1.84 3.51", "Si 1.848 -1.84 3.109", "Si 1.848 1.84 3.109"]}}, "run_times": ["r²SCAN relaxation of the perfect crystal in our DFT code (12 atoms): 24 s on 8 vCPUs (AMD EPYC).", "r²SCAN relaxations from several starts, without symmetry, in our DFT code, 4 runs (72 to 73 atoms): 1,582 to 3,449 s each on 16 vCPUs (AMD EPYC, AMD EPYC 9R45, Intel Xeon, Intel Xeon Platinum 8488C).", "r²SCAN relaxation in our DFT code, 6 runs (192 to 193 atoms): 752 to 1,105 s each on 16 vCPUs (AMD EPYC, Intel Xeon, Intel Xeon 6975P-C).", "r²SCAN search for lower electronic states in our DFT code, 4 runs (72 to 73 atoms): 821 to 2,270 s each on 16 vCPUs (AMD EPYC, Intel Xeon, Intel Xeon 6975P-C).", "PBEsol stresses of the perfect crystal, for its volume, in our DFT code (12 atoms): 58 s on 8 vCPUs (AMD EPYC).", "PBEsol search for lower electronic states in our DFT code, 4 runs (72 to 73 atoms): 482 to 739 s each on 16 vCPUs (AMD EPYC, Intel Xeon Platinum 8488C).", "RPBE stresses of the perfect crystal, for its volume, in our DFT code (12 atoms): 58 s on 8 vCPUs (AMD EPYC).", "RPBE search for lower electronic states in our DFT code, in which at least one calculation stopped for want of memory, 4 runs: 444 to 1,383 s each on 16 vCPUs (Intel Xeon).", "RPBE search for lower electronic states in our DFT code, 4 runs (72 to 73 atoms): 24 to 30 s each on one H100.", "r²SCAN residual resistivity in our DFT code, 11 runs (72 to 193 atoms): 382 to 4,094 s each on 16 vCPUs (AMD EPYC 9755, AMD EPYC 9R45, Intel Xeon, Intel Xeon 6975P-C).", "PBEsol residual resistivity in our DFT code, 3 runs (192 to 193 atoms): 298 to 835 s each on 16 vCPUs (AMD EPYC 9R45, Intel Xeon).", "RPBE residual resistivity in our DFT code, 3 runs (192 to 193 atoms): 562 to 1,164 s each on 16 vCPUs (Intel Xeon, Intel Xeon 6975P-C).", "LAK stresses of the perfect crystal, for its volume, in our DFT code (12 atoms): 73 s on 8 vCPUs (AMD EPYC).", "LAK residual resistivity in our DFT code, 4 runs (192 to 193 atoms): 911 to 1,305 s each on 16 vCPUs (AMD EPYC 9755, Intel Xeon, Intel Xeon 6975P-C, Intel Xeon Platinum 8488C).", "r²SCAN single point on the perfect supercell in our DFT code, 2 runs (72 to 192 atoms): 26 to 31 s each on 16 vCPUs (AMD EPYC).", "PBEsol single point on the perfect supercell in our DFT code (192 atoms): 29 s on 16 vCPUs (AMD EPYC).", "RPBE single point on the perfect supercell in our DFT code (192 atoms): 29 s on 16 vCPUs (AMD EPYC).", "r²SCAN stresses of the perfect crystal, for its volume, in our DFT code (12 atoms): 62 s on 8 vCPUs (AMD EPYC).", "PBEsol residual resistivity in our DFT code, in which at least one calculation stopped for want of memory: 511 s on 16 vCPUs (Intel Xeon 6975P-C).", "PBEsol residual resistivity in our DFT code (192 atoms): 25 s on one H100.", "RPBE residual resistivity in our DFT code, in which at least one calculation stopped for want of memory: 975 s on 16 vCPUs (AMD EPYC 9755).", "RPBE residual resistivity in our DFT code (192 atoms): 26 s on one H100."]}